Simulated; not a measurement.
{"material": "amorphous SiO₂/largely crystalline HfO₂ with an oxide layer of 50% Nb and 50% W", "family": "dipole layers between amorphous silica and largely crystalline hafnia", "design": {"dopant": "W", "codopant": "Nb", "share": 50}, "added_cations_1e14_per_cm2": {"Nb": 3.63, "W": 3.63}, "method": "Learned potentials made this structure. NEP89 quenched the two films, and PET-MAD relaxed them, and then, with every mass set to 25 u, melted the middle of the stack at 5000 K, held it at 3200 K for 4.5 ps, cooled it to 1400 K in 9 ps and then to 100 K, and relaxed it. r²SCAN at 500 eV (PAW, Γ point, dipole correction) then relaxed it for up to 12 steps, towards 0.12 eV/Å. Atoms tagged 0 stayed where the potentials put them, and those tagged 2 moved as one body. The undoped stacks' and crystalline oxides' values were calculated beforehand in the DFT code, with the same PAW files. A threshold shift is the vacuum step of a blank, which is the same stack with a layer of HfO₂, less this stack's.", "check_against_measurements": "This method missed its check: for six elements, differences between mean shifts were 0.32 V off, where 0.25 was allowed and predicting no change gives 0.44. That supports a large change's direction, and not its size. The other quantities are unchecked. No measured shift was compared for Nb. No measured shift was compared for W.", "limits": "There is no silicon channel, gate metal or fixed charge, and the layer was put at the interface by hand. The potentials have no explicit long-range electrostatics. PET-MAD's energies favour large dipoles more than r²SCAN's do, so it probably exaggerates differences between layers. The slab's free faces can set its gap. The melt's height is fixed by an assumed volume for each oxide, which the added thickness mostly repeats.", "note": "This is one small glass. Its step scatters from glass to glass by 0.6 to 1.2 V, depending on the layer, so only the mean of many is a prediction. A state's shares are as the DFT code divides it among the atoms, and another division would give other shares.", "zero_of_the_shifts": "The blank only adds HfO₂ to HfO₂, which should shift nothing, yet its vacuum step lies 0.26 ± 0.05 V from that of the stack with no layer, for an unknown cause. So the zero of these shifts is unsure by about that much, and those from the blank were mostly more negative than the measured ones. This layer's mean shift is negative from the blank and positive from the stack with no layer, so the calculation doesn't show which way it moves a threshold.", "threshold_shift_of_all_cells_V": {"mean": -0.251, "standard_error": 0.067, "cells": 125, "mean_from_the_stack_with_no_layer": 0.015}, "r2SCAN": {"vacuum_step_hafnia_less_silica_eV": -0.973, "slab_gap_eV": 2.648, "highest_filled_state_shares": {"O": 0.95, "Si": 0.0, "Hf": 0.05, "W": 0.0, "Nb": 0.0}, "lowest_empty_state_shares": {"O": 0.39, "Si": 0.0, "Hf": 0.05, "W": 0.51, "Nb": 0.05}, "threshold_shift_V": 0.225, "largest_force_left_eV_per_angstrom": 0.117, "dopants": {"Nb": {"effective_coordination_number": 4.36, "oxygen_bond_angstrom": 1.889, "share_of_its_oxygens_on_Si": 0.33, "share_of_its_oxygens_on_Hf": 0.44}, "W": {"effective_coordination_number": 4.57, "oxygen_bond_angstrom": 1.836, "share_of_its_oxygens_on_Si": 0.11, "share_of_its_oxygens_on_Hf": 0.5}}, "Si_O_Si_bridges": 43, "oxygens_on_one_Si": 10, "O_O_bonds": 0}, "structure_from_the_learned_potentials": {"cell_angstrom": [10.5, 10.5, 30.0], "elements": "O Si Si O Si Si O O O O O O O O Si Si O Si O O Si O Si O O O O O O O O O Si Si Si Si O Si O O O O O O O O O Si Si Si O O Si O Si Si Si O O Si O Si O O O O O O O O Si O O O O Hf O Hf Hf O O Hf O O Hf O O O O O O O O O Hf O O O O Hf Hf O Hf Hf Hf O O Hf O Hf O O Hf Hf Hf O Hf O Hf Hf O Hf O O O O O O O O O O O O Hf O O Hf O O Hf Hf O O O O O O O W Nb O O O O W Nb W O O O O Nb O O O W O O Nb O O O O", "tags": "001111010100100111101010100001111000001110011111100001000101111000001001212112212111211222221112121212211222212222211212111111122121111222211212111111111111111111111111111111", "positions_angstrom": [[3.792, 8.636, 7.566], [7.759, 6.128, 5.833], [9.657, 1.224, 9.372], [6.077, 9.588, 12.738], [0.093, 8.775, 8.922], [2.072, 9.267, 11.447], [2.529, 9.743, 5.637], [4.278, 5.115, 9.81], [0.84, 8.974, 7.44], [9.74, 7.344, 8.963], [9.82, 1.981, 7.969], [0.315, 0.647, 5.949], [1.243, 8.832, 10.082], [5.934, 2.507, 5.543], [5.158, 8.145, 8.307], [4.725, 9.762, 10.555], [3.965, 3.85, 16.002], [3.187, 1.118, 8.963], [1.824, 0.285, 11.937], [5.305, 6.587, 7.925], [7.096, 0.058, 13.675], [7.894, 6.068, 7.444], [4.023, 5.462, 11.376], [7.062, 10.428, 5.497], [8.427, 2.003, 10.103], [6.581, 5.103, 5.385], [7.075, 1.338, 7.695], [5.059, 8.904, 5.26], [7.426, 7.683, 5.424], [5.291, 8.396, 9.88], [1.397, 8.212, 12.504], [5.868, 0.422, 10.245], [7.72, 3.491, 10.128], [0.003, 4.905, 5.972], [1.467, 10.311, 6.722], [2.9, 5.617, 5.766], [6.392, 8.9, 7.565], [5.436, 4.038, 5.85], [4.085, 4.282, 12.476], [4.444, 7.965, 14.567], [7.246, 3.876, 11.626], [0.161, 3.307, 5.819], [8.515, 2.015, 5.646], [6.303, 3.036, 9.475], [7.133, 1.474, 12.943], [0.352, 1.597, 10.34], [2.788, 2.135, 10.179], [7.485, 3.058, 13.002], [6.063, 1.518, 8.972], [7.073, 1.446, 6.076], [10.377, 5.223, 7.571], [4.625, 1.343, 8.274], [3.629, 8.592, 5.93], [8.589, 4.749, 9.515], [6.535, 8.962, 5.926], [9.963, 1.967, 6.349], [4.356, 5.309, 8.19], [1.342, 2.871, 12.452], [9.2, 5.596, 5.251], [1.607, 1.775, 11.308], [3.39, 10.209, 9.738], [1.638, 6.593, 12.625], [9.603, 10.09, 9.164], [1.372, 5.433, 5.298], [4.016, 4.548, 5.179], [2.956, 5.472, 7.392], [5.168, 4.098, 7.466], [2.117, 0.875, 7.796], [4.563, 9.555, 17.003], [3.246, 7.139, 5.358], [9.157, 5.873, 8.424], [4.24, 1.818, 13.985], [4.316, 7.438, 24.821], [2.68, 3.853, 18.461], [0.819, 10.252, 24.776], [6.127, 9.96, 20.629], [7.862, 6.216, 20.09], [0.818, 3.632, 23.286], [4.319, 8.884, 23.299], [0.763, 5.519, 17.38], [6.07, 5.047, 22.804], [2.775, 10.351, 20.764], [5.45, 6.12, 19.238], [4.694, 0.9, 20.243], [4.318, 3.631, 23.288], [6.408, 8.92, 18.889], [0.574, 3.834, 21.061], [6.07, 10.297, 22.814], [0.817, 4.997, 24.761], [7.816, 10.251, 24.775], [7.82, 4.998, 24.761], [2.568, 5.046, 22.805], [7.846, 3.776, 21.096], [7.888, 9.022, 21.225], [9.457, 10.226, 20.659], [7.816, 2.194, 24.817], [0.365, 5.566, 12.692], [7.816, 7.438, 24.82], [9.719, 9.058, 19.036], [6.067, 6.294, 24.391], [7.04, 6.874, 18.338], [4.316, 2.192, 24.819], [0.818, 8.885, 23.301], [0.826, 2.875, 19.349], [4.16, 2.625, 19.417], [2.569, 2.517, 23.004], [9.568, 7.771, 23.009], [7.818, 8.885, 23.3], [9.567, 10.297, 22.819], [6.084, 4.881, 20.604], [6.067, 7.77, 23.008], [2.567, 10.298, 22.817], [9.567, 6.292, 24.391], [9.566, 1.05, 24.4], [2.568, 6.293, 24.391], [7.279, 8.279, 16.61], [9.502, 5.185, 20.742], [0.818, 2.194, 24.816], [7.886, 2.376, 19.19], [6.067, 1.046, 24.398], [7.634, 0.928, 20.534], [9.272, 4.72, 17.036], [0.104, 7.869, 15.065], [4.397, 3.784, 21.058], [0.31, 6.555, 20.013], [2.999, 6.202, 16.516], [9.262, 10.296, 16.324], [9.567, 2.518, 23.005], [4.322, 10.25, 24.773], [8.505, 9.765, 13.698], [4.319, 4.997, 24.761], [4.332, 9.08, 21.209], [9.187, 6.86, 17.513], [2.294, 1.735, 20.091], [8.823, 8.596, 15.244], [9.569, 5.046, 22.804], [6.066, 2.518, 23.005], [7.816, 3.633, 23.286], [2.568, 7.772, 23.009], [6.804, 0.956, 18.026], [2.068, 7.812, 15.425], [2.568, 1.048, 24.399], [0.874, 9.593, 21.128], [0.818, 7.438, 24.82], [7.38, 5.209, 17.28], [1.535, 8.182, 17.374], [6.568, 0.041, 15.214], [3.773, 9.088, 11.769], [1.06, 0.596, 17.358], [2.81, 10.391, 17.267], [6.346, 9.939, 17.098], [9.889, 1.444, 19.505], [10.483, 1.88, 14.893], [2.509, 9.787, 15.538], [9.406, 4.008, 19.043], [10.097, 1.448, 16.511], [0.142, 7.566, 18.458], [2.29, 4.592, 16.733], [8.651, 2.484, 17.075], [0.577, 3.042, 17.241], [3.627, 1.441, 17.548], [9.089, 3.168, 13.115], [0.192, 3.951, 13.711], [7.082, 7.42, 14.002], [2.757, 9.642, 18.906], [1.651, 4.07, 15.069], [5.56, 7.865, 13.259], [9.63, 4.684, 15.103], [6.08, 3.337, 19.172], [4.544, 3.479, 14.212], [6.469, 3.683, 14.11], [2.423, 6.442, 14.0], [5.14, 6.561, 12.012], [2.572, 6.176, 11.359]]}, "structure_after_r2SCAN": {"cell_angstrom": [10.5, 10.5, 30.0], "elements": "O Si Si O Si Si O O O O O O O O Si Si O Si O O Si O Si O O O O O O O O O Si Si Si Si O Si O O O O O O O O O Si Si Si O O Si O Si Si Si O O Si O Si O O O O O O O O Si O O O O Hf O Hf Hf O O Hf O O Hf O O O O O O O O O Hf O O O O Hf Hf O Hf Hf Hf O O Hf O Hf O O Hf Hf Hf O Hf O Hf Hf O Hf O O O O O O O O O O O O Hf O O Hf O O Hf Hf O O O O O O O W Nb O O O O W Nb W O O O O Nb O O O W O O Nb O O O O", "tags": "001111010100100111101010100001111000001110011111100001000101111000001001212112212111211222221112121212211222212222211212111111122121111222211212111111111111111111111111111111", "positions_angstrom": [[3.792, 8.636, 7.566], [7.759, 6.128, 5.833], [9.676, 1.207, 9.367], [6.198, 9.516, 12.549], [0.102, 8.767, 8.919], [2.12, 9.256, 11.411], [2.529, 9.743, 5.637], [4.317, 5.053, 9.786], [0.84, 8.974, 7.44], [9.743, 7.343, 8.963], [9.82, 1.981, 7.969], [0.315, 0.647, 5.949], [1.269, 8.829, 10.054], [5.934, 2.507, 5.543], [5.158, 8.145, 8.307], [4.776, 9.763, 10.578], [4.166, 3.629, 15.912], [3.2, 1.092, 8.956], [1.857, 0.267, 11.92], [5.305, 6.587, 7.925], [7.322, -0.065, 13.431], [7.894, 6.068, 7.444], [4.074, 5.399, 11.345], [7.062, 10.428, 5.497], [8.446, 1.985, 10.087], [6.581, 5.103, 5.385], [7.075, 1.338, 7.695], [5.059, 8.904, 5.26], [7.426, 7.683, 5.424], [5.323, 8.405, 9.872], [1.44, 8.178, 12.443], [5.89, 0.439, 10.238], [7.756, 3.477, 10.108], [0.003, 4.905, 5.972], [1.467, 10.311, 6.722], [2.9, 5.617, 5.766], [6.392, 8.9, 7.565], [5.436, 4.038, 5.85], [4.17, 4.2, 12.41], [4.64, 7.882, 14.482], [7.36, 3.854, 11.622], [0.161, 3.307, 5.819], [8.515, 2.015, 5.646], [6.325, 3.04, 9.477], [7.287, 1.397, 12.802], [0.374, 1.573, 10.33], [2.812, 2.122, 10.152], [7.634, 2.976, 12.951], [6.065, 1.526, 8.969], [7.073, 1.446, 6.076], [10.377, 5.223, 7.571], [4.625, 1.343, 8.274], [3.629, 8.592, 5.93], [8.607, 4.743, 9.501], [6.535, 8.962, 5.926], [9.963, 1.967, 6.349], [4.356, 5.309, 8.19], [1.453, 2.869, 12.387], [9.2, 5.596, 5.251], [1.649, 1.744, 11.271], [3.425, 10.196, 9.753], [1.712, 6.569, 12.549], [9.614, 10.079, 9.157], [1.372, 5.433, 5.298], [4.016, 4.548, 5.179], [2.956, 5.472, 7.392], [5.168, 4.098, 7.466], [2.117, 0.875, 7.796], [4.939, 9.54, 16.888], [3.246, 7.139, 5.358], [9.157, 5.873, 8.424], [4.43, 1.68, 13.817], [4.736, 7.372, 24.712], [3.039, 3.811, 18.392], [1.239, 10.186, 24.667], [6.526, 9.896, 20.53], [8.22, 6.111, 20.034], [1.238, 3.567, 23.177], [4.739, 8.818, 23.19], [1.061, 5.433, 17.292], [6.49, 4.982, 22.696], [3.182, 10.28, 20.656], [5.81, 6.074, 19.207], [5.096, 0.825, 20.083], [4.737, 3.566, 23.179], [6.783, 8.869, 18.762], [0.974, 3.772, 20.963], [6.49, 10.231, 22.706], [1.237, 4.932, 24.652], [8.236, 10.186, 24.666], [8.24, 4.933, 24.652], [2.988, 4.98, 22.696], [8.262, 3.679, 20.997], [8.297, 8.951, 21.1], [9.876, 10.147, 20.544], [8.235, 2.128, 24.708], [0.445, 5.543, 12.646], [8.235, 7.373, 24.711], [10.136, 9.0, 18.904], [6.487, 6.228, 24.282], [7.391, 6.828, 18.292], [4.736, 2.126, 24.71], [1.238, 8.82, 23.192], [1.237, 2.81, 19.266], [4.543, 2.574, 19.316], [2.989, 2.452, 22.895], [9.988, 7.705, 22.9], [8.238, 8.819, 23.191], [9.987, 10.232, 22.71], [6.488, 4.802, 20.515], [6.487, 7.705, 22.899], [2.987, 10.233, 22.708], [9.987, 6.227, 24.282], [9.986, 0.985, 24.291], [2.987, 6.228, 24.282], [7.693, 8.195, 16.508], [9.897, 5.11, 20.649], [1.238, 2.128, 24.707], [8.28, 2.298, 19.106], [6.487, 0.981, 24.289], [8.034, 0.845, 20.415], [9.521, 4.692, 16.994], [0.312, 7.874, 15.059], [4.799, 3.688, 20.962], [0.709, 6.512, 19.987], [3.297, 6.068, 16.338], [9.508, 10.327, 16.1], [9.987, 2.453, 22.897], [4.742, 10.184, 24.664], [8.747, 9.679, 13.342], [4.739, 4.932, 24.652], [4.744, 9.02, 21.099], [9.499, 6.721, 17.642], [2.686, 1.668, 20.022], [9.046, 8.649, 15.016], [9.988, 4.98, 22.695], [6.486, 2.453, 22.896], [8.236, 3.567, 23.178], [2.988, 7.706, 22.9], [7.206, 0.881, 17.872], [2.31, 7.734, 15.333], [2.988, 0.983, 24.29], [1.287, 9.511, 21.017], [1.238, 7.372, 24.711], [7.647, 5.173, 17.197], [1.932, 8.044, 17.299], [6.934, -0.197, 15.012], [3.808, 9.074, 11.768], [1.36, 0.424, 17.188], [3.148, 10.289, 17.156], [6.735, 9.858, 16.975], [10.298, 1.364, 19.406], [10.829, 1.872, 14.778], [2.858, 9.677, 15.424], [9.802, 3.928, 18.95], [10.454, 1.404, 16.391], [0.533, 7.46, 18.405], [2.566, 4.484, 16.625], [9.034, 2.447, 16.997], [1.017, 2.905, 17.147], [3.891, 1.366, 17.443], [9.226, 3.099, 13.115], [0.346, 3.921, 13.659], [7.264, 7.375, 13.834], [3.122, 9.552, 18.8], [1.865, 4.072, 14.948], [5.716, 7.792, 13.146], [9.836, 4.664, 15.066], [6.478, 3.264, 19.074], [4.691, 3.339, 14.098], [6.603, 3.555, 14.066], [2.567, 6.4, 13.876], [5.214, 6.49, 11.94], [2.634, 6.133, 11.286]]}, "run_times": ["melt and quench of 2 cells with the learned potential PET-MAD, 64 runs (174 atoms): 2,181 to 5,642 s each on 4 vCPUs (AMD EPYC, Intel Xeon).", "r²SCAN relaxation, 128 runs (174 atoms): 111 to 949 s each on 16 vCPUs (AMD EPYC, Intel Xeon).", "HSE06 single point, 4 runs (174 atoms): 442 to 530 s each on 16 vCPUs (AMD EPYC)."]}